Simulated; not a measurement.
{"formula": "Ba3MgSb2O9", "space_group": "P6_3/mmc", "property": "doping limits", "method": {"name": "r²SCAN supercells of the charged native defects, at one k-point, corrected for their size, and set against HSE06's band edges", "program": "VASP 6.6.1, with our DFT code for the band edges and the permittivity, and pydefect 0.10.1 for the correction", "known_error": "Where two crystals' limits differed by 0.75 eV or more, the one with the lower value had reached the higher measured carrier density in 26 of 26 p-type pairs, mostly against three oxides, and 36 of 47 n-type ones, and in wide gaps the limits can be too hopeful by 0.7 eV or more."}, "notes": ["The limits are from vacancies of Ba, Mg, Sb and O; interstitial Ba, Mg, Sb and O; the antisites O on Ba, O on Mg, O on Sb, Ba on O, Mg on O, Sb on O, Sb on Ba, Sb on Mg and Mg on Sb. Net charges are in brackets, with any spin. With its electrons paired, each is taken at its usual charges, or, if it has none, at growing charges of both signs, up to one that is too great for it, and beyond 4 only as far as its ions' full charges lead. Unpaired electrons are tried where one of those states has a level for them. A listed state needn't be the defect's stable one anywhere in the gap, and at a high charge may include carriers that the host traps beside it. The supercell has 90 atoms, and its images lie 10.1 Å apart. There, at one mean-value k-point, away from Γ, VASP relaxed 144 defect structures with PBEsol, and then, with r²SCAN, each defect's best at each charge that it held. A relaxation stops, often at its first step in the second functional, once it is predicted to gain under 4 meV more in the first or 8 meV in the second, and that gain is counted. One that runs out of steps may have up to 50 meV left. The size correction (after Kumagai and Oba) uses a static permittivity of 16 to 20 by axis.", "A limit is the Fermi level at which the first of these native defects costs nothing, and says nothing of whether a dopant dissolves or is shallow.", "The remaining notes are on the crystal's structure and ground state.", "The gap in r²SCAN is typically 20 to 30% too narrow, by our tests."], "caution": "Some of these results are doubtful; see the notes after them.", "values": {"host_band_gap_eV": 4.82, "p_type_limit_above_valence_band_eV": 0.95, "n_type_limit_below_conduction_band_eV": 0.84, "growth_for_these_limits": "the best for each doping"}, "structure": {"cell": {"a": 5.859, "c": 14.459}, "sites": [["Ba", "2b", 0, 0, 0.25], ["Ba", "4f", "1/3", "2/3", 0.0891], ["Mg", "2a", 0, 0, 0], ["Sb", "4f", "1/3", "2/3", 0.6512], ["O", "6h", 0.5185, 0.037, 0.25], ["O", "12k", 0.1692, 0.3384, 0.5837]], "relaxed_in": "r²SCAN", "starting_structure": "a measured one from the Crystallography Open Database"}, "ground_state": {"method": "r²SCAN", "program": "our DFT code", "energy_above_hull_meV_per_atom": 0, "magnetic_order": "none"}, "notes_on_the_results": {"notes": ["Aligned by the mean electrostatic potential, HSE06's valence-band top lies 0.83 eV below r²SCAN's, and its conduction-band bottom 0.29 eV above r²SCAN's, whose gap is 3.70 eV with the supercell's settings. These values leave out spin–orbit coupling, which hardly changes the ground state's gap. The chemical potentials are bounded by the crystal's competing phases, calculated in our DFT code with r²SCAN at 0 K, and by O₂ at 1000 K and 1 bar, with free energies from CODATA and the NIST-JANAF tables. Any lower form of its own formula is ignored.", "p-type limit: 0.95 eV, counted from the valence-band top into the gap. With the Fermi level there, Sb on Mg (3+) costs nothing. This is in the growth that favours p-type doping most, with chemical potentials, counted from the elements at 0 K, of −4.41 eV for Ba, −4.85 eV for Mg, −5.02 eV for Sb and −1.10 eV for O, in equilibrium with O₂ gas at 1000 K and 1 bar, solid MgO from the Materials Project and solid Ba₅Sb₂O₁₀ (structure by analogy). The limit depends on how stable solid Ba₅Sb₂O₁₀ really is, for which only a predicted structure was used.", "In that growth, with the Fermi level at the valence-band top, the formation energies, in the order in which the donors would pin it, are −2.84 eV for Sb on Mg (3+), −1.69 eV for the O vacancy (2+), −0.40 eV for Mg on O (4+), −0.05 eV for Sb on Mg (2+, spin 1/2), 0.09 eV for interstitial Mg (2+), 0.60 eV for Ba on O (4+), 1.14 eV for Sb on O (6+, spin 1/2), 1.46 eV for Sb on O (5+), 0.88 eV for Mg on O (3+, spin 1/2), 3.26 eV for Sb on O (4+, spin 1/2), 0.84 eV for the O vacancy (+, spin 1/2), 3.82 eV for interstitial Sb (4+, spin 1/2), 3.06 eV for Ba on O (3+, spin 1/2), 4.08 eV for interstitial Sb (3+), 3.28 eV for Mg on O (2+), 5.58 eV for Sb on O (3+), 4.36 eV for interstitial Ba (2+), 2.51 eV for Sb on Mg (+), 5.57 eV for Ba on O (2+), 3.47 eV for Sb on Ba (+), 7.84 eV for interstitial Sb (2+, spin 1/2), 8.10 eV for Sb on O (2+, spin 1/2), 5.33 eV for O on Sb (+, spin 1), 6.17 eV for O on Mg (+, spin 1/2) and 10.42 eV for Sb on O (+). For Sb on O (7+) there is only a rough estimate from PBEsol, by which it would pin the Fermi level later. Sb on Mg (3+) has 6 O at 1.99 Å, where Mg had 6 O at 2.10 Å.", "n-type limit: 0.84 eV, counted from the conduction-band bottom into the gap. With the Fermi level there, the Ba vacancy (2−), the Mg vacancy (2−) and Mg on Sb (3−) cost nothing. This is in the growth that favours n-type doping most, with chemical potentials, counted from the elements at 0 K, of −3.87 eV for Ba, −4.06 eV for Mg, −0.38 eV for Sb and −2.40 eV for O, in equilibrium with solid Ba₂Sb₂O₅ from the Materials Project.", "In that growth, with the Fermi level at the conduction-band bottom, the formation energies, in the order in which the acceptors would pin it, are −1.69 eV for the Ba vacancy (2−), −1.69 eV for the Mg vacancy (2−), −2.53 eV for Mg on Sb (3−), −2.40 eV for O on Ba (4−), −2.38 eV for the Sb vacancy (5−), −1.55 eV for O on Ba (5−, spin 1/2), −0.48 eV for the Sb vacancy (4−, spin 1/2), 0.18 eV for Mg on Sb (2−, spin 1/2), 1.41 eV for O on Sb (5−), 0.73 eV for interstitial O (2−), 1.76 eV for O on Mg (4−), 2.42 eV for O on Sb (4−, spin 1/2), 2.98 eV for O on Mg (3−, spin 1/2), 2.49 eV for O on Ba (2−), 4.16 eV for O on Sb (3−), 2.91 eV for O on Mg (2−), 6.51 eV for Mg on O (4−), 7.49 eV for Ba on O (4−), 5.74 eV for Sb on O (3−), 2.66 eV for interstitial O (−, spin 1/2), 2.90 eV for the Ba vacancy (−, spin 1/2), 5.99 eV for O on Sb (2−, spin 1/2), 6.80 eV for Sb on O (2−, spin 1/2), 7.34 eV for Mg on O (2−), 9.94 eV for Ba on O (2−), 5.37 eV for O on Mg (−, spin 1/2), 5.54 eV for Sb on O (−), 5.59 eV for O on Ba (−, spin 1/2), 8.33 eV for Mg on O (−, spin 1/2), 8.91 eV for O on Sb (−) and 10.57 eV for Ba on O (−, spin 1/2). Where a defect costs more at a greater charge, by these energies it never takes that charge with the Fermi level in the gap. For a lower form of Ba on O (2−) there is only a rough estimate from PBEsol, by which it would pin the Fermi level later. Around the Ba vacancy (2−), its 12 nearest O (at first 2.93 to 3.00 Å away) move about 0.1 Å outwards, and its 4 nearest Sb (at first 3.47 to 3.50 Å away) move about 0.05 Å inwards.", "HSE06 often falls short in a gap this wide. DD-RSH-CAM, a hybrid whose exact exchange follows the crystal's screening in r²SCAN, puts the band edges 6.5 eV apart, by our DFT code and without spin–orbit coupling. In oxides that is often 0.5 eV or more too wide. With its edges in place of HSE06's, the same defects would give a p-type limit of 2.06 eV and an n-type limit of 1.36 eV. In our tests on four oxides and nitrides, published n-type limits lay within about 0.2 eV of DD-RSH-CAM's, and three p-type ones between the two hybrids'.", "Interstitial Sb (5+), O on Ba (2+), O on Ba (+), O on Mg (2+), O on Sb (3+), O on Sb (2+), Sb on Ba (3+), Sb on Ba (2+), the Mg vacancy (−) and O on Ba (3−) are left out, since each doesn't hold that charge here, and takes electrons from the valence band or from distant atoms. O on Sb (7−), O on Sb (6−), Ba on O (3−) and Mg on O (3−) are left out, since each doesn't hold that charge here, and gives electrons to the conduction band or to distant atoms. Whether a defect holds a charge was tested only in PBEsol or r²SCAN, so a state that is left out might be held with the Fermi level between r²SCAN's band edge and HSE06's. One of the runs for O on Sb (7−) gave no usable energy, so a cheaper form may have been missed. A hole or an electron in a wide orbital that is made of a band's own states is taken to move with that band's edge from r²SCAN to HSE06. The formation energies above include that change, which is 0.83 eV for the Ba vacancy (−, spin 1/2) and 0.29 eV for O on Ba (5−, spin 1/2)."]}, "run_times": {"this_property": ["Our DFT code, HSE06 single point with band energies (30 atoms, 32 k-points, bands at 1 k-point): 1.9 min on 16 vCPUs (AMD EPYC).", "Our DFT code, r²SCAN single point with band energies (30 atoms, 50 k-points, bands at 4 k-points): 24 s on 4 vCPUs (AMD EPYC).", "Our DFT code, r²SCAN DFPT Γ-point phonons, permittivity and Born charges with their ground state (30 atoms, 32 k-points, further k-points of its own for the field's response): 2.5 min on 16 vCPUs (Intel Xeon).", "pydefect, finite-size charge corrections, 200 runs: 2 to 4 s each on 4 vCPUs, summing to 8.8 min.", "Our DFT code, r²SCAN DFPT permittivity and Born charges with their ground state (30 atoms, 32 k-points, further k-points of its own for the field's response): 28 s on 16 vCPUs (AMD EPYC).", "Our DFT code, RPA@r²SCAN dielectric matrix at one q-point with its ground state (30 atoms, 4 k-points, 1,793 empty bands, 150 eV screening cutoff): 85 s on 16 vCPUs (AMD EPYC).", "Our DFT code, DD-RSH-CAM single point (30 atoms, 32 k-points): 2.3 min on 16 vCPUs (AMD EPYC).", "Our DFT code, DD-RSH-CAM's screened stand-in single point with band energies (30 atoms, 32 k-points, bands at 1 k-point): 2.7 min on 16 vCPUs (AMD EPYC).", "Its runs, timed or not, include those on the perfect crystal, and any on an element, but not those behind its hull of competing phases."]}}